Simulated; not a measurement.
{"formula": "Ca2SnO4", "space_group": "Pbam", "property": "point defect", "of": {"defect": "interstitial O"}, "method": {"name": "r²SCAN supercell at one k-point, searched from several starting structures in PBEsol, corrected for its size, and set against HSE06's band edges, with the energies of the states that are stable or nearly so from a larger supercell of 224 atoms", "program": "VASP 6.6.1, with our DFT code for the band edges and the permittivity, and pydefect 0.10.1 for the correction", "known_error": "This sort of defect wasn't checked systematically, but donors' levels deeper than 0.1 eV were 0.4 eV from measured ones on average, and anion vacancies' 0.6 eV; formation energies were 0.5 eV off for Schottky and Frenkel pairs, nearly all in halides, and a like calculation of neutral oxygen vacancies was 0.8 eV off; those tests had no larger supercell."}, "notes": ["Charges from +2 to −2 were calculated, in a supercell of 84 atoms whose images lie 11.3 Å apart. There, at one mean-value k-point, away from Γ, VASP relaxed 29 defect structures with PBEsol, and then, with r²SCAN, the best at each charge that the defect held. A relaxation stops, often at its first step in the second functional, once it is predicted to gain under 4 meV more in the first or 8 meV in the second, and that gain is counted. One that runs out of steps may have up to 50 meV left. The size correction (after Kumagai and Oba) uses a static permittivity of 10.6 to 12.8 by axis.", "The remaining notes are on the crystal's structure and ground state.", "The gap in r²SCAN is typically 20 to 30% too narrow, by our tests."], "caution": "Some of these results are doubtful; see the notes after them.", "values": {"host_band_gap_eV": 4.5, "stable_charges": [2, 1, 0, -2], "transition_levels": [{"charges": "+2/+1", "above_valence_band_eV": 0.38, "below_conduction_band_eV": 4.12}, {"charges": "+1/0", "above_valence_band_eV": 1.04, "below_conduction_band_eV": 3.46}, {"charges": "0/-2", "above_valence_band_eV": 2.83, "below_conduction_band_eV": 1.66}], "formation_energy_with_fermi_level_at_valence_band_top_eV": {"+2": 0.47, "+1": 0.85, "0": 1.89, "-1": 4.88, "-2": 7.56}, "formation_energy_with_fermi_level_in_mid_gap_eV": 1.89, "growth_for_these_energies": {"favours_the_defect": "most", "chemical_potentials_from_elements_at_0_K_eV": {"O": -1.1}, "in_equilibrium_with": ["O₂ gas at 1000 K and 1 bar"]}, "opposite_growth": {"chemical_potentials_from_elements_at_0_K_eV": {"O": -3.12}, "in_equilibrium_with": ["elemental Sn", "solid CaO from the Materials Project"], "adds_to_formation_energy_eV": 2.02}, "unpaired_electrons": {"+2": 0, "+1": 1, "0": 0, "-2": 0}, "capture_of_a_carrier": {"charge_before": -2, "captures": "hole", "zero_phonon_line_eV": 2.68, "relaxation_energy_eV": 1.09, "mean_phonon_energy_meV": 46, "huang_rhys_factor": 23.9, "classical_barrier_to_nonradiative_capture_eV": 0.58, "emission_peak_if_radiative_eV": 1.59, "emission_width_at_300_K_eV": 0.62}}, "structure": {"cell": {"a": 5.743, "b": 9.717, "c": 3.266}, "sites": [["Ca", "4g", 0.0702, 0.3184, 0], ["Sn", "2b", 0, 0, 0.5], ["O", "4g", 0.2274, 0.0483, 0], ["O", "4h", 0.1357, 0.8073, 0.5]], "relaxed_in": "r²SCAN", "starting_structure": "a measured one from the Crystallography Open Database"}, "ground_state": {"method": "r²SCAN", "program": "our DFT code", "energy_above_hull_meV_per_atom": 0, "magnetic_order": "none"}, "notes_on_the_results": {"notes": ["Aligned by the mean electrostatic potential, HSE06's valence-band top lies 0.72 eV below r²SCAN's, and its conduction-band bottom 0.25 eV above r²SCAN's, whose gap is 3.52 eV with the supercell's settings. These values leave out spin–orbit coupling, which hardly changes the ground state's gap. Unless it is said below, a deep level stays put while those edges move, so its depth changes by that edge's shift.", "With r²SCAN, VASP also relaxed the states that are stable or nearly so in a larger supercell, of 224 atoms whose images lie 15.0 Å apart, and corrected them likewise. That changed their energies by −0.05 eV at +2, −0.01 eV at +1, +0.02 eV at 0, +0.01 eV at −1 and −0.04 eV at −2. The results include those changes, while the structures, the relaxation that follows a capture and any other state's energy are the first cell's. Counting from the valence-band top, the first cell alone gave (+2/+1) at 0.34 eV; (+1/0) at 1.01 eV; (0/−2) at 2.86 eV.", "The level (0/−2) takes more than one electron at once (negative U), and there the charge −1 lies 0.15 eV higher.", "At a charge of −2, it has 1 Sn at 2.18 Å, 4 Ca at 2.31 Å and 2 O at 2.45 Å. At a charge of 0, it has 1 O at 1.51 Å, and one O atom has moved 0.9 Å away from it. At a charge of +1, with one unpaired electron and 67% of the atoms' spin on two O, it has 1 O at 1.39 Å, and one O atom has moved 0.8 Å away from it. At a charge of +2, it has 2 O at 1.51 Å.", "From its element at 0 K, whatever else that would form, it costs 1.10 eV less.", "At a charge of −2 the defect can capture a hole from the valence-band top, which frees 2.68 eV. The atoms then move, by 3.0 amu^½ Å in mass-weighted distance, and give 1.09 eV to phonons, so the emission peaks at 1.59 eV. Of that relaxation, 0.34 eV is the correction for the cell's size, mostly for the ions' polarisation beyond it. The motion and its forces are only those within the cell. By the forces that set off that motion, the phonons' mean energy is 46 meV, and so the Huang–Rhys factor is 24. That makes the band 0.52 eV wide at half its height in the cold, and 0.62 eV at 300 K. The two states' parabolas cross 0.58 eV up, which is the classical barrier to capture without light. Any error in HSE06's gap passes into these energies. This capture is at the level (−1/−2), 2.68 eV above the valence-band top and 1.82 eV below the conduction-band bottom. That isn't among the levels above, since the state at a charge of −1 misses being stable by 0.15 eV where it comes nearest. In that state, with one unpaired electron and 64% of the atoms' spin on one O, it has 1 Sn at 2.24 Å, 3 O at 2.24 to 2.65 Å and 4 Ca at 2.40 to 2.44 Å. Stiff modes rule the phonons' mean energy, so the Huang–Rhys factor is a lower bound. The hole is taken from its band's edge, though by this method it first traps itself in this crystal, by 0.57 eV, which would lower the zero-phonon line by as much. In our tests in GaN, this method's emission peaks were 0.15 to 0.9 eV too low.", "O₂ is taken as no richer than at 1000 K and 1 bar, and all else is at 0 K. With the Fermi level less than 0.72 eV below the conduction-band bottom its energy is below zero, so it would form until it had pushed the Fermi level back.", "The level (+2/+1) lies inside r²SCAN's own valence band, and would leave the gap if it moved with that edge to HSE06's. By this method, the last hole at a charge of +2 is bound hardly more deeply, if at all, than one that traps itself in the perfect crystal, which gains 0.57 eV with its self-interaction avoided. So it may belong or pass to the host, and that charge may not be stable. Each charge's spin was chosen in PBEsol, at a k-point that splits degenerate levels, so a higher one may be the true one. Only its likeliest places were calculated, so a lower one may have been missed. Only the nearest neighbours are listed, so longer bonds may be left out. HSE06 often makes so wide a gap too narrow, by a few tenths of an eV or, in the widest, by over 2 eV, so levels may lie further from one edge or both than is given, and one just inside the true gap may be missed. The edges' error also passes into the formation energies of charged states, and of those with a shallow or localised carrier."]}, "run_times": {"this_property": ["Our DFT code, r²SCAN single point (14 atoms, 60 k-points): 6 s on 4 vCPUs (Intel Xeon 6975P-C).", "Our DFT code, HSE06 single point with band energies (14 atoms, 30 k-points, bands at 7 k-points): 50 s on 16 vCPUs (AMD EPYC).", "Our DFT code, r²SCAN single point with band energies (14 atoms, 135 k-points, bands at 4 k-points): 12 s on 4 vCPUs (AMD EPYC).", "Our DFT code, r²SCAN DFPT Γ-point phonons, permittivity and Born charges with their ground state (14 atoms, 60 k-points, further k-points of its own for the field's response): 73 s on 4 vCPUs (Intel Xeon).", "pydefect, finite-size charge corrections, 31 runs: 2 to 3 s each on 4 vCPUs, summing to 70 s.", "Its runs, timed or not, include those on the perfect crystal, and any on an element, but not those behind its hull of competing phases."]}}